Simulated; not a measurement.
{"material": "amorphous SiO₂/largely crystalline HfO₂ with an oxide layer of 50% In and 50% Nb, at 10.9×10¹⁴ cations/cm²", "family": "thinner and thicker dipole layers between amorphous silica and largely crystalline hafnia", "design": {"dopant": "Nb", "codopant": "In", "share": 50, "cations": 12}, "added_cations_1e14_per_cm2": {"In": 5.44, "Nb": 5.44}, "method": "Learned potentials made this structure. NEP89 quenched the two films, and PET-MAD relaxed them, and then, with every mass set to 25 u, melted the middle of the stack at 5000 K, held it at 3200 K for 4.5 ps, cooled it to 1400 K in 9 ps and then to 100 K, and relaxed it. r²SCAN at 500 eV (PAW, Γ point, dipole correction) then relaxed it for up to 12 steps, towards 0.12 eV/Å. Atoms tagged 0 stayed where the potentials put them, and those tagged 2 moved as one body. The undoped stacks' and crystalline oxides' values were calculated beforehand in the DFT code, with the same PAW files. A threshold shift is the vacuum step of a blank, which is the same stack with a layer of HfO₂, less this stack's. The blank's layer has as many cations as this one. What HSE06 adds to the blank is taken from a blank with eight. No cell was tested for whether bonds still join the silica to the hafnia.", "check_against_measurements": "At this dose the method failed its check. With La, Al and Y, mean shifts from the blank were 0.37 V off, where predicting no shift gives 0.29, though the three came out in the measured order. From the stack with no layer, which wasn't the check's zero, they were 0.20 V off. The measured values were interpolated or scaled from other doses, and the other elements and quantities are unchecked at this one. No measured shift was compared for In. No measured shift was compared for Nb.", "limits": "There is no silicon channel, gate metal or fixed charge, and the layer was put at the interface by hand. The potentials have no explicit long-range electrostatics. PET-MAD's energies favour large dipoles more than r²SCAN's do, so it probably exaggerates differences between layers. The slab's free faces can set its gap. The melt's height is fixed by an assumed volume for each oxide, which the added thickness mostly repeats.", "note": "This is one small glass. Its step scatters from glass to glass by 0.6 to 1.2 V, depending on the layer, so only the mean of many is a prediction. A state's shares are as the DFT code divides it among the atoms, and another division would give other shares.", "zero_of_the_shifts": "The blank only adds HfO₂ to HfO₂, which should shift nothing, yet its vacuum step lies 0.41 ± 0.05 V from that of the stack with no layer, for an unknown cause. So the zero of these shifts is unsure by about that much, and those from the blank were mostly more negative than the measured ones. This layer's mean shift is negative from the blank and positive from the stack with no layer, so the calculation doesn't show which way it moves a threshold.", "threshold_shift_of_all_cells_V": {"mean": -0.185, "standard_error": 0.071, "cells": 127, "mean_from_the_stack_with_no_layer": 0.226}, "r2SCAN": {"vacuum_step_hafnia_less_silica_eV": -1.387, "slab_gap_eV": 3.506, "highest_filled_state_shares": {"O": 0.96, "Si": 0.0, "Hf": 0.01, "In": 0.01, "Nb": 0.02}, "lowest_empty_state_shares": {"O": 0.41, "Si": 0.01, "Hf": 0.04, "In": 0.18, "Nb": 0.36}, "threshold_shift_V": 0.32, "largest_force_left_eV_per_angstrom": 0.076, "dopants": {"In": {"effective_coordination_number": 4.55, "oxygen_bond_angstrom": 2.106, "share_of_its_oxygens_on_Si": 0.27, "share_of_its_oxygens_on_Hf": 0.46}, "Nb": {"effective_coordination_number": 4.82, "oxygen_bond_angstrom": 1.922, "share_of_its_oxygens_on_Si": 0.07, "share_of_its_oxygens_on_Hf": 0.63}}, "Si_O_Si_bridges": 44, "oxygens_on_one_Si": 8, "O_O_bonds": 0}, "structure_from_the_learned_potentials": {"cell_angstrom": [10.5, 10.5, 31.0], "elements": "O O Si O Si O Si O O O O Si O Si O O Si O O O O O O Si O O O O Si O O O Si Si Si O O Si O O Si O Si O O Si Si O O Si O Si Si O Si Si O O O O O O O O O O O Si O O Si Si Hf O O Hf O Hf Hf O O O O O O Hf O Hf O O O O O Hf Hf O Hf Hf O O Hf Hf O O Hf Hf Hf O O Hf O Hf O O O O O O Hf Hf O O O Hf O Hf O O O O O O O O O O O O Hf O O O Hf Hf In O O O O O O In O O O O O Nb Nb In Nb O O In Nb In O O O O In Nb O O O Nb O O O O", "tags": "111000110001001010101111110011110111101001001100010100001011100110110101222222112212222211212222122111211211212111222212121211211121111121121121111111111111111111111111111111111111", "positions_angstrom": [[7.193, 2.586, 10.515], [3.254, 5.38, 10.018], [1.73, 5.72, 10.51], [10.055, 2.446, 9.131], [4.059, 4.326, 6.181], [10.076, 6.903, 7.973], [3.191, 5.437, 13.079], [5.345, 2.258, 12.439], [9.13, 8.247, 6.094], [6.52, 6.773, 7.936], [8.006, 0.011, 6.026], [4.928, 9.552, 10.871], [5.602, 4.932, 6.115], [1.937, 6.441, 5.873], [1.303, 7.177, 9.906], [5.473, 0.71, 6.764], [6.264, 5.44, 12.184], [7.048, 4.171, 8.168], [6.665, 7.044, 12.266], [9.766, 10.467, 7.88], [9.084, 0.387, 10.406], [5.45, 8.33, 9.92], [6.09, 0.177, 10.982], [2.772, 1.076, 9.587], [5.005, 3.333, 9.47], [9.297, 6.66, 12.156], [3.003, 5.303, 5.335], [2.064, 6.485, 7.499], [8.896, 0.084, 12.003], [5.078, 4.239, 15.398], [2.635, 2.848, 9.808], [4.668, 5.165, 12.435], [3.913, 1.186, 6.608], [8.102, 7.603, 11.638], [6.544, 3.792, 9.669], [4.47, 8.899, 12.294], [2.65, 3.862, 13.524], [9.46, 9.825, 6.389], [6.574, 5.105, 10.614], [7.665, 1.368, 8.221], [1.809, 9.397, 6.131], [8.009, 7.662, 10.0], [6.841, 5.403, 7.113], [6.835, 9.361, 8.14], [8.269, 9.105, 12.173], [0.828, 2.772, 10.16], [6.793, 7.977, 8.995], [0.389, 10.054, 5.606], [3.007, 0.001, 5.898], [0.296, 0.45, 14.505], [3.948, 2.685, 5.889], [3.62, 4.064, 9.196], [1.074, 7.456, 8.334], [0.328, 6.162, 5.568], [9.141, 1.09, 8.896], [9.542, 6.713, 6.446], [4.033, 1.1, 15.273], [3.537, 4.511, 7.662], [10.409, 3.778, 14.023], [1.362, 1.661, 14.15], [0.791, 4.494, 10.007], [3.166, 1.264, 8.053], [1.465, 8.93, 7.694], [1.269, 1.047, 10.081], [1.949, 5.869, 12.119], [2.218, 7.992, 5.369], [7.85, 1.193, 12.582], [6.563, 1.586, 11.666], [8.254, 5.712, 6.333], [3.676, 10.437, 10.252], [6.946, 0.243, 7.27], [1.185, 3.033, 13.317], [9.761, 8.901, 25.227], [2.757, 2.404, 23.658], [8.006, 4.808, 25.654], [8.01, 0.994, 24.139], [9.756, 2.406, 23.656], [4.508, 0.994, 24.142], [0.912, 5.198, 20.4], [7.979, 6.5, 22.003], [2.758, 7.652, 23.642], [1.009, 10.046, 25.659], [4.511, 9.073, 21.719], [8.012, 10.05, 25.66], [9.76, 5.124, 23.839], [6.26, 8.903, 25.231], [6.258, 10.379, 23.85], [1.011, 6.24, 24.122], [2.175, 3.738, 19.624], [4.535, 6.552, 21.934], [4.506, 10.049, 25.665], [1.095, 6.59, 21.998], [9.764, 7.652, 23.639], [2.76, 3.657, 25.24], [6.259, 3.66, 25.235], [8.007, 2.364, 25.611], [2.738, 2.666, 21.452], [9.758, 3.658, 25.238], [9.761, 10.378, 23.843], [3.912, 10.19, 17.931], [7.865, 0.04, 20.216], [7.0, 7.908, 18.184], [4.51, 2.362, 25.615], [4.459, 3.85, 21.083], [6.201, 7.889, 21.577], [1.009, 0.993, 24.138], [9.702, 2.573, 21.551], [0.674, 9.134, 21.383], [1.009, 7.604, 25.598], [8.121, 5.234, 20.273], [1.01, 4.802, 25.656], [4.499, 5.896, 16.127], [8.238, 1.075, 18.331], [2.696, 9.202, 20.04], [6.259, 5.125, 23.834], [8.012, 7.61, 25.593], [6.254, 2.405, 23.655], [2.761, 5.122, 23.842], [2.838, 7.732, 21.489], [8.01, 6.243, 24.12], [9.733, 3.925, 20.016], [4.511, 4.806, 25.656], [6.379, 6.522, 20.055], [2.759, 8.901, 25.23], [7.934, 3.784, 21.698], [9.61, 7.906, 21.593], [1.005, 2.359, 25.612], [4.117, 4.463, 17.998], [8.713, 9.002, 19.183], [4.403, 1.266, 21.914], [6.261, 7.655, 23.641], [9.799, 6.503, 20.222], [1.12, 1.268, 21.945], [9.845, 0.909, 20.272], [0.771, 10.366, 18.307], [9.677, 1.053, 15.609], [4.513, 7.609, 25.593], [3.451, 6.538, 14.212], [4.675, 5.342, 19.71], [2.759, 10.377, 23.846], [6.149, 9.148, 19.805], [6.625, 3.981, 19.314], [4.51, 6.241, 24.121], [4.42, 10.426, 20.177], [6.176, 2.638, 21.546], [6.561, 9.586, 17.152], [7.208, 4.619, 13.196], [5.745, 1.738, 17.052], [7.952, 9.066, 21.72], [8.138, 3.384, 16.896], [3.82, 8.796, 15.725], [4.614, 2.716, 14.231], [6.152, 1.271, 19.858], [2.722, 1.208, 19.98], [0.93, 9.744, 15.331], [0.776, 7.779, 17.343], [0.753, 2.798, 11.804], [4.878, 8.342, 14.136], [2.154, 4.321, 17.689], [9.936, 3.147, 16.002], [5.036, 10.456, 16.376], [5.861, 7.034, 14.96], [2.511, 5.66, 16.456], [9.046, 5.357, 13.662], [9.833, 6.654, 17.196], [2.134, 9.305, 16.98], [8.683, 8.144, 16.719], [8.003, 1.237, 21.958], [10.149, 0.107, 13.047], [1.342, 2.974, 16.74], [9.395, 10.071, 17.268], [1.139, 0.076, 20.205], [1.008, 3.797, 21.877], [0.581, 5.302, 18.248], [8.268, 6.167, 18.259], [7.028, 2.51, 18.072], [2.836, 6.287, 20.002], [5.353, 6.798, 17.759], [5.868, 9.797, 14.596], [9.664, 5.577, 15.668]]}, "structure_after_r2SCAN": {"cell_angstrom": [10.5, 10.5, 31.0], "elements": "O O Si O Si O Si O O O O Si O Si O O Si O O O O O O Si O O O O Si O O O Si Si Si O O Si O O Si O Si O O Si Si O O Si O Si Si O Si Si O O O O O O O O O O O Si O O Si Si Hf O O Hf O Hf Hf O O O O O O Hf O Hf O O O O O Hf Hf O Hf Hf O O Hf Hf O O Hf Hf Hf O O Hf O Hf O O O O O O Hf Hf O O O Hf O Hf O O O O O O O O O O O O Hf O O O Hf Hf In O O O O O O In O O O O O Nb Nb In Nb O O In Nb In O O O O In Nb O O O Nb O O O O", "tags": "111000110001001010101111110011110111101001001100010100001011100110110101222222112212222211212222122111211211212111222212121211211121111121121121111111111111111111111111111111111111", "positions_angstrom": [[7.207, 2.602, 10.49], [3.256, 5.385, 10.018], [1.721, 5.737, 10.473], [10.055, 2.446, 9.131], [4.059, 4.326, 6.181], [10.076, 6.903, 7.973], [3.15, 5.53, 13.04], [5.313, 2.296, 12.34], [9.13, 8.247, 6.094], [6.52, 6.773, 7.936], [8.006, 0.011, 6.026], [4.916, 9.562, 10.821], [5.602, 4.932, 6.115], [1.937, 6.441, 5.873], [1.312, 7.203, 9.9], [5.473, 0.71, 6.764], [6.235, 5.479, 12.149], [7.048, 4.171, 8.168], [6.675, 7.061, 12.244], [9.766, 10.467, 7.88], [9.058, 0.382, 10.386], [5.441, 8.322, 9.899], [6.075, 0.19, 10.934], [2.757, 1.087, 9.582], [4.998, 3.329, 9.464], [9.306, 6.69, 12.083], [3.003, 5.303, 5.335], [2.064, 6.485, 7.499], [8.865, 0.106, 11.978], [5.066, 4.472, 15.36], [2.632, 2.853, 9.802], [4.64, 5.2, 12.435], [3.913, 1.186, 6.608], [8.102, 7.639, 11.613], [6.533, 3.8, 9.659], [4.429, 8.906, 12.224], [2.622, 3.98, 13.522], [9.46, 9.825, 6.389], [6.526, 5.125, 10.586], [7.665, 1.368, 8.221], [1.809, 9.397, 6.131], [8.019, 7.693, 9.983], [6.841, 5.403, 7.113], [6.835, 9.361, 8.14], [8.245, 9.129, 12.18], [0.825, 2.791, 10.153], [6.793, 7.977, 8.995], [0.389, 10.054, 5.606], [3.007, 0.001, 5.898], [0.231, 0.566, 14.427], [3.948, 2.685, 5.889], [3.616, 4.068, 9.194], [1.074, 7.456, 8.334], [0.328, 6.162, 5.568], [9.141, 1.09, 8.896], [9.542, 6.713, 6.446], [3.937, 1.378, 15.052], [3.537, 4.511, 7.662], [10.384, 3.919, 13.982], [1.298, 1.778, 14.13], [0.799, 4.512, 9.95], [3.166, 1.264, 8.053], [1.465, 8.93, 7.694], [1.264, 1.067, 10.106], [1.913, 5.927, 12.077], [2.218, 7.992, 5.369], [7.81, 1.204, 12.559], [6.546, 1.598, 11.617], [8.254, 5.712, 6.333], [3.661, 10.436, 10.216], [6.946, 0.243, 7.27], [1.161, 3.149, 13.303], [9.538, 9.283, 24.996], [2.535, 2.786, 23.428], [7.784, 5.19, 25.423], [7.787, 1.376, 23.908], [9.533, 2.788, 23.425], [4.286, 1.376, 23.911], [0.706, 5.531, 20.2], [7.804, 6.868, 21.776], [2.535, 8.034, 23.411], [0.786, 10.428, 25.428], [4.274, 9.435, 21.485], [7.79, 10.432, 25.429], [9.537, 5.506, 23.609], [6.037, 9.285, 25.0], [6.035, 10.76, 23.619], [0.788, 6.621, 23.891], [1.995, 4.065, 19.48], [4.31, 6.922, 21.684], [4.283, 10.431, 25.434], [0.856, 6.947, 21.769], [9.542, 8.034, 23.409], [2.537, 4.039, 25.009], [6.036, 4.042, 25.004], [7.784, 2.746, 25.38], [2.536, 3.018, 21.245], [9.535, 4.04, 25.007], [9.538, 10.76, 23.613], [3.739, 10.505, 17.742], [7.64, 0.387, 20.017], [6.795, 8.202, 17.992], [4.288, 2.744, 25.385], [4.252, 4.22, 20.895], [5.985, 8.265, 21.361], [0.787, 1.375, 23.907], [9.495, 2.922, 21.336], [0.518, 9.456, 21.196], [0.786, 7.985, 25.367], [7.918, 5.564, 20.061], [0.787, 5.184, 25.425], [4.34, 6.072, 16.076], [8.05, 1.386, 18.143], [2.482, 9.53, 19.761], [6.036, 5.507, 23.603], [7.789, 7.992, 25.362], [6.032, 2.787, 23.424], [2.538, 5.504, 23.611], [2.584, 8.108, 21.251], [7.787, 6.625, 23.889], [9.526, 4.245, 19.806], [4.288, 5.188, 25.425], [6.205, 6.871, 19.883], [2.536, 9.282, 24.999], [7.736, 4.148, 21.509], [9.389, 8.259, 21.331], [0.782, 2.741, 25.382], [3.918, 4.769, 17.87], [8.501, 9.277, 19.04], [4.193, 1.633, 21.686], [6.038, 8.037, 23.41], [9.601, 6.842, 19.952], [0.906, 1.627, 21.722], [9.625, 1.224, 20.099], [0.534, 10.672, 18.149], [9.551, 1.19, 15.457], [4.29, 7.991, 25.362], [3.42, 6.683, 14.12], [4.461, 5.752, 19.547], [2.536, 10.759, 23.615], [5.942, 9.495, 19.598], [6.444, 4.297, 19.108], [4.287, 6.623, 23.89], [4.207, 10.769, 19.935], [5.963, 3.017, 21.312], [6.424, 9.894, 16.98], [7.153, 4.636, 13.172], [5.592, 2.012, 16.83], [7.738, 9.435, 21.528], [7.998, 3.633, 16.684], [3.662, 9.044, 15.604], [4.721, 2.99, 14.106], [5.94, 1.622, 19.624], [2.503, 1.54, 19.766], [0.837, 9.87, 15.271], [0.612, 8.013, 17.338], [0.752, 2.881, 11.792], [4.76, 8.494, 14.098], [1.956, 4.536, 17.53], [9.818, 3.251, 15.917], [4.874, 10.729, 16.163], [5.767, 7.268, 15.014], [2.326, 5.805, 16.23], [8.983, 5.444, 13.605], [9.655, 6.919, 17.069], [1.982, 9.517, 16.962], [8.522, 8.406, 16.552], [7.759, 1.608, 21.724], [10.148, 0.178, 12.964], [1.196, 3.086, 16.695], [9.176, 10.318, 17.119], [0.926, 0.417, 20.009], [0.785, 4.156, 21.686], [0.389, 5.507, 18.048], [8.021, 6.439, 18.045], [6.836, 2.823, 17.859], [2.596, 6.647, 19.785], [5.065, 7.112, 17.71], [5.717, 10.01, 14.455], [9.565, 5.851, 15.55]]}, "run_times": ["melt and quench of 2 cells with the learned potential PET-MAD, 64 runs (180 atoms): 2,372 to 5,645 s each on 4 vCPUs (AMD EPYC, Intel Xeon).", "r²SCAN relaxation, 128 runs (180 atoms): 135 to 1,018 s each on 16 vCPUs (AMD EPYC, Intel Xeon).", "HSE06 single point, 4 runs (180 atoms): 771 to 895 s each on 16 vCPUs (AMD EPYC)."]}